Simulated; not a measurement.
{"formula": "Lu3AlO6", "space_group": "Cmc2_1", "property": "Pockels effect", "method": {"name": "r²SCAN perturbation theory for χ⁽²⁾, the Raman tensors, the Born charges and the vibrations at Γ, in a clamped cell at 0 K and at low optical frequency", "program": "The DFT code, with our own scripts for combining those by Veithen, Gonze and Ghosez's formula", "known_error": "In our tests on ten bulk crystals with gaps over 1.5 eV in r²SCAN, a main entry was typically 16% from the measured one and 0.6 to 1.3 times it, but three or four times off against films of AlN and GaN, and other entries were rougher."}, "notes": ["r is in Voigt's notation, with x, y and z along a, b and c. Symmetry gives the entries that aren't listed, and all change sign in the inverted crystal.", "Each largest value is over all polarisations of the light and directions of the field. The field's sense, which isn't given, is the one that makes r positive, and its parts' signs follow that.", "A field E changes the refractive index n by −n³rE/2.", "The remaining notes are on the crystal's structure and ground state.", "The gap in r²SCAN is typically 20 to 30% too narrow, by our tests."], "values": {"largest_r_pm_per_V": 1.14, "largest_n3r_pm_per_V": 8.42, "largest_n3r_over_the_permittivity_along_the_field_pm_per_V": 0.64, "of_the_largest_r": {"light_polarised": "along c", "field": "along c", "electrons_part_pm_per_V": 0.25, "ions_part_pm_per_V": 0.89, "clamped_permittivity_along_the_field": 13.1, "vibrations_that_give_most": [{"frequency_cm-1": 173, "part_pm_per_V": 0.86, "kinetic_energy": "83% on O and 11% on Lu"}]}, "r_pm_per_V": {"r33": 1.14, "r23": -0.92, "r51": -0.8, "r13": -0.3, "r42": -0.23}, "electrons_parts_pm_per_V": {"r33": 0.25, "r23": -0.08, "r51": -0.17, "r13": -0.17, "r42": -0.08}, "ions_parts_pm_per_V": {"r33": 0.89, "r23": -0.84, "r51": -0.62, "r13": -0.13, "r42": -0.15}, "refractive_indices_for_light_polarised": {"along a": 1.949, "along b": 1.931, "along c": 1.95}}, "structure": {"cell": {"a": 8.642, "b": 10.806, "c": 5.269}, "sites": [["Lu", "4a", 0, 0.1023, 0], ["Lu", "8b", 0.192, 0.3947, 0.0486], ["Al", "4a", 0, 0.3049, 0.5818], ["O", "4a", 0, 0.2852, 0.2499], ["O", "4a", 0, 0.4572, 0.7091], ["O", "8b", 0.1553, 0.2367, 0.7508], ["O", "8b", 0.1609, 0.0178, 0.2749]], "relaxed_in": "r²SCAN", "starting_structure": "a calculated one from the Materials Project"}, "ground_state": {"method": "r²SCAN", "program": "dft", "energy_above_hull_meV_per_atom": 30, "magnetic_order": "none"}, "notes_on_the_results": {"notes": ["The electrons' response keeps r²SCAN's own gap, which is about 4.7 eV on its k-mesh, though a mesh can miss the band edges. The cell is clamped, as above its acoustic resonances, so the part that a piezoelectric strain adds is left out.", "The product n³r is largest for about the same light and field as r.", "The ratio of n³r to the clamped permittivity along the field is largest for about the same light and field as r."]}, "run_times": {"this_property": ["r²SCAN DFPT Raman tensors and χ⁽²⁾ with their ground state (20 atoms, 3×3×3 k-mesh, 80-point k-mesh for the density and further k-points of its own for the field's response): 86 s on 16 vCPUs (AMD EPYC).", "r²SCAN DFPT Γ-point phonons, permittivity and Born charges with their ground state (20 atoms, 48 k-points, further k-points of its own for the field's response): 64 s on 16 vCPUs (AMD EPYC).", "Together these used 40 vCPU-minutes."]}}